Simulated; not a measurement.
{"formula": "Ca2ZnCrN4", "space_group": "Pmn2_1", "property": "surface energy and band edges", "of": {"face": "(1 0 2)", "terminations": ["ZnN (out of ZnCrN2), with N at 0.50 Å, half a plane of Ca at 0.68 Å, ZnCrN (out of ZnCrN2) at 1.26 Å and N at 1.63 Å beneath it as cut", "N (out of ZnCrN2), with half a plane of Ca at 0.57 Å, N at 0.91 Å, CrN (out of ZnCrN2) at 1.31 Å and 2 Ca at 1.86 Å beneath it as cut"]}, "method": {"name": "r²SCAN on a slab", "program": "dft"}, "notes": ["The cut isn't flat, but goes round some atoms.", "The cut breaks 14.6 Ca–N (2.45 to 2.62 Å) and 7.3 Zn–N (2.00 to 2.07 Å) bonds per nm², for the two new faces together.", "The slab's two sides differ, so its energy and stress are their means, and any pair of numbers is in the order of the terminations.", "The slab is bare and stoichiometric. A learned potential (PET-OMat) chose its cut.", "The remaining notes are on the crystal's structure and ground state.", "The gap in r²SCAN is typically 20 to 30% too narrow, by our tests."], "caution": "Some of these results are doubtful; see the notes after them.", "values": {"mean_surface_energy_J_per_m2": null, "ionisation_energy_eV": null, "electron_affinity_eV": null}, "structure": {"cell": {"a": 6.658, "b": 5.703, "c": 5.57}, "sites": [["Ca", "4b", 0.2474, 0.2279, 0], ["Zn", "2a", 0, 0.7674, 0.0194], ["Cr", "2a", 0, 0.2055, 0.5236], ["N", "2a", 0, 0.0414, 0.2633], ["N", "2a", 0, 0.9977, 0.7478], ["N", "4b", 0.2215, 0.3647, 0.5513]], "relaxed_in": "r²SCAN", "starting_structure": "a calculated one from the Alexandria database", "slab": {"atoms": 96, "thickness_A": 15.4, "surface_cell": {"a": 5.7, "b": 14.43, "gamma": 90.0}}}, "ground_state": {"method": "r²SCAN", "program": "dft", "energy_above_hull_meV_per_atom": 48, "magnetic_order": "none"}, "notes_on_the_results": {"notes": ["As cut, the slab has an electric field inside, from a polar cut or from charge that passes between its sides, and it wasn't relaxed. Another termination of this face needn't have one. Such a field tilts a slab's levels, and makes its energy depend on its thickness. So its figures are unreliable, and none is given as a value."], "on_the_method": {"known_error": "None applies, since it gives no value."}}, "run_times": {"this_property": ["The learned potential PET-OMat, first guess at the structure, which DFT may not use (16 atoms): 11 s on 4 vCPUs (AMD EPYC).", "The learned potential PET-OMat, screening and relaxations of candidate slabs, 4 runs (at most 128 atoms): from 2.6 min (1 face) to 11 min (12 faces) on 16 vCPUs (Intel Xeon), summing to 22 min.", "r²SCAN relaxation in a fixed cell, 3 runs (6 k-points, cell with vacuum): from 17 s (48 atoms, 4 steps) to 90 s (80 atoms, 5 steps) on 16 vCPUs, summing to 3.0 min.", "r²SCAN single point, 11 runs: from 16 s (48 atoms, 16 k-points, cell with vacuum) to 5.9 min (96 atoms, 40 k-points, cell with vacuum) on 16 vCPUs, summing to 20 min.", "r²SCAN single point, 5 runs: from 24 s (16 atoms, 80 k-points) to 41 s (16 atoms, 72 k-points) on 4 vCPUs, summing to 2.8 min.", "r²SCAN single point with band energies (80 atoms, 12 k-points, bands at 22 k-points, cell with vacuum): 72 s on 16 vCPUs (AMD EPYC).", "r²SCAN single point with band energies, 2 runs (16 atoms, bands at 1 k-point): 15 s (36 k-points) and 25 s (90 k-points) on 4 vCPUs (Intel Xeon).", "HSE06 single point with band energies (16 atoms, 90 k-points, bands at 5 k-points): 30 s on 16 vCPUs (AMD EPYC).", "HSE06 single point (48 atoms, 6 k-points, cell with vacuum): 86 s on 16 vCPUs (AMD EPYC).", "Together these used 13 vCPU-hours.", "These runs were for 5 cuts of its faces together."]}}